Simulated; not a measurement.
{"formula": "LaPtGa4", "space_group": "Cmcm", "property": "orbital make-up of the electronic states", "method": {"name": "r²SCAN, with Löwdin's projections of the states", "program": "our DFT code", "known_error": "In our tests on 61 crystals, our DFT code and VASP agreed within 0.05 eV on a centre and 1 point on a share nine times in ten, but another choice of orbitals often changes a share by 10 to 60% of itself, and typically moves a centre by 0.1 eV, or by 0.3 for an early metal's d and 0.7 for a metal's p."}, "notes": ["Our DFT code projects the states on free atoms' orbitals, made orthogonal by Löwdin's method, and our own script averages over energy, so counts and shares are approximate.", "A shell's centre is the mean energy of the middle 80% of its filled states, over all its element's atoms, and its marks are the means around their 10% and 90% points. Its count includes its share of the bonds, so a formally empty shell has one too.", "Energies are from the Fermi level, and states are counted down to −12 eV, or −17 for La 5d, Ga 4s and Ga 4p. A shell may have gaps between its marks, so its centre is a mean and needn't be a level. Weight in a distant band can pull a mark far out, and the centre too.", "Densities of states are of both spins, and are converged to about 5%, except beside narrow peaks and in dips. Those at the Fermi level are averaged over about 0.1 eV, so beside a steep edge they take in its tail.", "The rest of the states lies in shells that aren't named, such as most elements' outer s, or in no orbital, as between the atoms. Most metals' empty p shells aren't projected on, so their neighbours' counts and shares take in part of that weight.", "The d shell of La is wide enough to take in part of the neighbours' states, so its weight in the filled states and at the Fermi level can be too high.", "The f shell of La is empty in the free atom, so its count is mixed in from other states, and its weight in the filled states and at the Fermi level depends much on the projection.", "These states are calculated without spin–orbit coupling, which would split Pt 5d."], "values": {"filled_shells": {"La 5d": {"electrons_per_atom": 2.3, "centre_eV": -2.88, "lower_mark_eV": -7.3, "upper_mark_eV": -0.6}, "La 4f": {"electrons_per_atom": 0.2, "centre_eV": -1.63, "lower_mark_eV": -5.0, "upper_mark_eV": -0.2}, "Pt 5d": {"electrons_per_atom": 8.9, "centre_eV": -4.18, "lower_mark_eV": -6.0, "upper_mark_eV": -2.4}, "Ga 4s": {"electrons_per_atom": 1.1, "centre_eV": -6.34, "lower_mark_eV": -9.4, "upper_mark_eV": -2.1}, "Ga 4p": {"electrons_per_atom": 1.9, "centre_eV": -3.42, "lower_mark_eV": -8.0, "upper_mark_eV": -0.8}}, "states_at_the_fermi_level_per_eV_per_atom": 0.28, "mean_states_per_eV_per_atom_in_ranges_from_the_fermi_level": {"−1.5 to 0 eV": 0.4, "−0.3 to 0 eV": 0.29, "0 to 0.3 eV": 0.28, "0 to 1.5 eV": 0.38}, "shares_at_the_fermi_level_percent": {"Ga 4p": 50, "La 5d": 20, "Ga 4s": 10, "Pt 5d": 9, "La 4f": 7, "the rest": 4}, "states_at_the_fermi_level_per_eV_per_atom_of_its_element": {"La 5d": 0.33, "La 4f": 0.11, "Pt 5d": 0.15, "Ga 4s": 0.044, "Ga 4p": 0.21}}, "structure": {"cell": {"a": 4.356, "b": 15.932, "c": 6.697}, "sites": [["La", "4c", 0, 0.3815, 0.25], ["Pt", "4c", 0, 0.7199, 0.25], ["Ga", "4a", 0, 0, 0], ["Ga", "4c", 0, 0.5663, 0.25], ["Ga", "8f", 0, 0.1821, 0.0521]], "relaxed_in": "r²SCAN", "starting_structure": "a calculated one from the Alexandria database"}, "ground_state": {"method": "r²SCAN", "program": "our DFT code", "energy_above_hull_meV_per_atom": 56, "magnetic_order": "none"}, "notes_on_the_results": {"notes": ["Within 1.5 eV of the Fermi level the density of states, per eV and atom and averaged over about 0.1 eV, is highest (0.62) at −1.45 eV. Within 1.5 eV of the Fermi level it is lowest (0.28) at the Fermi level."]}, "run_times": {"this_property": ["Our DFT code, r²SCAN single point with density of states (12 atoms, 486 k-points, 2,560-point k-mesh for the density of states): 50 s on 16 vCPUs (AMD EPYC)."]}}